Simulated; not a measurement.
{"formula": "K3Sm3HfS8", "space_group": "R-3m", "property": "effective masses", "method": {"name": "r²SCAN+rVV10 without spin–orbit coupling or phonons, as the bare bands' conductivity masses, averaged over each edge's carriers at 300 K", "program": "Our DFT code and BoltzTraP2 26.3.1", "known_error": "We have no test with 4f electrons in the core, and in our tests against HSE06 with spin–orbit coupling, r²SCAN's mean masses were 8% off for the electrons of 12 semiconductors and 13% off for the holes of nine, which were mostly too light."}, "notes": ["A carrier's mass is the harmonic mean over directions.", "The distance to the next band is the least at one k-point, among the states within 0.1 eV of the edge.", "Real 4f levels, which are left out, can lie within the gap, and then take the place of a band edge.", "Spin–orbit coupling splits a degenerate valence top, and can make the holes' density-of-states mass lighter.", "The remaining notes are on the crystal's structure and ground state.", "Sm is calculated as trivalent, with its 4f electrons held in the core, so their moment and levels are left out. Its PAW file is pslibrary's, regenerated with an added f projector that was set by agreement with VASP.", "Sm's empty 4f level may really lie below the conduction band, and narrow the gap.", "The gap in r²SCAN+rVV10 is usually too narrow, unless a real 4f level lies inside it.", "The ground state's values with spin–orbit coupling are our DFT code's without it, plus the changes that VASP finds in r²SCAN, since our DFT code can't add it with our PAW files that hold 4f electrons in the core."], "structure": {"cell": {"a": 8.016, "c": 22.155}, "sites": [["K", "9d", 0.5, 0, 0.5], ["Sm", "9e", 0.5, 0, 0], ["Hf", "3a", 0, 0, 0], ["S", "6c", 0, 0, 0.2638], ["S", "18h", 0.1544, 0.8456, 0.0653]], "relaxed_in": "r²SCAN+rVV10", "starting_structure": "a calculated one from the Alexandria database"}, "values": {"electron_mass_mₑ": 0.61, "electron_masses_by_direction_mₑ": {"in the ab plane": 0.47, "along c": 1.7}, "electron_density_of_states_mass_mₑ": 0.67, "effective_density_of_conduction_states_at_300_K_per_cm3": 1.4e+19, "conduction_bottom_at": "Γ", "distance_to_the_next_conduction_band_eV": 0.31, "hole_mass_mₑ": 0.89, "hole_masses_by_direction_mₑ": {"in the ab plane": 0.62, "along c": 7.7}, "hole_density_of_states_mass_mₑ": 2.0, "effective_density_of_valence_states_at_300_K_per_cm3": 6.9e+19, "valence_top_at": "Γ", "distance_to_the_next_valence_band_eV": 0.0}, "ground_state": {"method": "r²SCAN+rVV10", "program": "our DFT code", "energy_above_hull_meV_per_atom": 16, "magnetic_order_without_4f_moments": "none"}, "notes_on_the_results": {"notes": ["Two bands meet at the valence top, to within 5 meV."]}, "run_times": {"this_property": ["Our DFT code, r²SCAN+rVV10 single point with band energies (15 atoms, 25 k-points, bands at 19 k-points): 15 s on 4 vCPUs (Intel Xeon).", "Our DFT code, r²SCAN+rVV10 single point with band energies, 5 runs (15 atoms, 25 k-points): from 16 s (bands at 159 k-points) to 55 s (bands at 320 k-points) on 16 vCPUs (Intel Xeon), summing to 2.4 min.", "BoltzTraP2, band interpolation and Boltzmann transport (15 atoms, 7 bands, 385 irreducible k-points): 7 s on 4 vCPUs (AMD EPYC).", "Together these used 40 vCPU-minutes."]}}